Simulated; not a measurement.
{"formula": "Ni14PtCu", "space_group": "Amm2", "property": "electric field gradients and quadrupole couplings", "method": {"name": "r²SCAN", "program": "our DFT code", "known_error": "These runs use our DFT code's usual PAW data, as the ground state did."}, "notes": ["The gradients are for atoms at rest. Vzz is the tensor's principal value of largest size. A coupling is the size of eQVzz/h, for the isotope's tabulated quadrupole moment Q (Stone, IAEA, INDC(NDS)-0833, 2021). A site's number counts its element's sites in the structure's order.", "Spin–orbit coupling is left out, which can move the gradients at and beside Pt. In our tests it moved some heavy elements' by next to nothing, and Bi's in Bi₂Se₃ by over half.", "We haven't compared a gradient at Pt with measurement, so the known error doesn't cover it.", "The gradients are those of the magnetic state, whose order, uneven filling of the orbitals or slight distortion can give a site a gradient or an asymmetry that the structure's symmetry forbids. Where it makes a site's atoms differ, the largest is given. An NQR line leaves out the hyperfine field of that order, which would split it.", "The remaining notes are on the crystal's structure and ground state.", "r²SCAN can give a metal moments that are too large, or that the real one lacks, and can choose the wrong order."], "caution": "Some of these results are doubtful; see the notes after them.", "values": {"sites": {"Ni1": {"Vzz_1e21_V_per_m2": 1.22, "asymmetry": 0.32, "isotope": "61Ni", "quadrupole_coupling_size_MHz": 4.76, "highest_NQR_line_MHz": 2.42}, "Ni2": {"Vzz_1e21_V_per_m2": -1.09, "asymmetry": 0.22, "isotope": "61Ni", "quadrupole_coupling_size_MHz": 4.28, "highest_NQR_line_MHz": 2.16}, "Ni3": {"Vzz_1e21_V_per_m2": -1.49, "asymmetry": 0.6, "isotope": "61Ni", "quadrupole_coupling_size_MHz": 5.84, "highest_NQR_line_MHz": 3.09}, "Ni4": {"Vzz_1e21_V_per_m2": -2.45, "asymmetry": 0.28, "isotope": "61Ni", "quadrupole_coupling_size_MHz": 9.59, "highest_NQR_line_MHz": 4.86}, "Ni5": {"Vzz_1e21_V_per_m2": null}, "Ni6": {"Vzz_1e21_V_per_m2": -2.15, "asymmetry": 0.93, "isotope": "61Ni", "quadrupole_coupling_size_MHz": 8.41, "highest_NQR_line_MHz": 4.77}, "Ni7": {"Vzz_1e21_V_per_m2": -1.79, "asymmetry": 0.94, "isotope": "61Ni", "quadrupole_coupling_size_MHz": 7.03, "highest_NQR_line_MHz": 3.99}, "Pt": {"Vzz_1e21_V_per_m2": 1.32, "asymmetry": 0.28, "Vzz_axis": "along a"}, "Cu": {"Vzz_1e21_V_per_m2": -1.48, "asymmetry": 0.54, "isotope": "63Cu", "quadrupole_coupling_size_MHz": 7.85, "highest_NQR_line_MHz": 4.11}}}, "structure": {"cell": {"a": 8.157, "b": 4.982, "c": 8.649}, "sites": [["Ni", "2a", 0, 0, 0], ["Ni", "2a", 0, 0, 0.4997], ["Ni", "4c", 0.2452, 0, 0.6633], ["Ni", "4c", 0.2471, 0, 0.1651], ["Ni", "4d", 0, 0.2505, 0.2487], ["Ni", "4e", 0.5, 0.2494, 0.582], ["Ni", "8f", 0.2433, 0.2473, 0.4167], ["Pt", "2b", 0.5, 0, 0.8317], ["Cu", "2b", 0.5, 0, 0.3322]], "relaxed_in": "r²SCAN", "starting_structure": "a calculated one from the Alexandria database"}, "ground_state": {"method": "r²SCAN", "program": "our DFT code", "energy_above_hull_meV_per_atom": 39, "magnetic_order": "ferromagnetic"}, "notes_on_the_results": {"notes": ["In 10²¹ V/m², Vzz comes out as +0.29 (asymmetry 1.00) at Ni5. That isn't given as a value, since it changes much with the k-points.", "At Pt, a coarser mesh of k-points changes the gradient by 23%.", "By Löwdin's projections in our DFT code, Pt's d orbitals hold 9.07 electrons, and dxy + dx²−y² − (dxz + dyz)/2 − dz² is +0.01, with z along the axis of Vzz. These counts move charge from anions to cations, so they compare only between sites with like neighbours, and to about 0.03 electron. A positive imbalance makes Vzz more positive, but uneven p orbitals, which aren't counted, often outweigh it.", "The gradient at Pt is what is left of large parts that cancel.", "The gradient at Ni1, Ni2, Ni3, Ni4, Ni6 and Ni7 is less sure than the known error says. In our repeats of gradients over 0.3 × 10²¹ V/m² that passed our other checks, our DFT code's and VASP's sizes differed by over a quarter at 17 of 48 sites of Ni, against 4% of the sites of most other elements.", "At Ni1, Ni2, Ni3, Ni4, Ni6, Ni7 and Cu, a coarser mesh of k-points may change the gradient by up to a quarter, or by 0.04 × 10²¹ V/m² where it is small.", "Where the asymmetry is near 1, Vzz's sign and axis say little."]}, "run_times": {"this_property": ["Our DFT code, r²SCAN single point with electric field gradients (16 atoms, 1,024 k-points, spin-polarised): 2.7 min on 16 vCPUs (Intel Xeon).", "Our DFT code, r²SCAN single point with electric field gradients on a coarser k-mesh as a check (16 atoms, 480 k-points, spin-polarised): 2.0 min on 16 vCPUs (Intel Xeon).", "Our DFT code, r²SCAN single point (16 atoms, 1,296 k-points, spin-polarised): 12 min on 16 vCPUs (Intel Xeon).", "Together these used 4.5 vCPU-hours."]}}